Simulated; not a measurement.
{"material": "Cr₃Ir on Ge(001)", "family": "metallic compounds on silicon and germanium", "design": {"semiconductor": "Ge", "face": "(001)", "contact": "Cr3Ir"}, "method": "Our DFT code. The contact is strained by up to 7% to fit the semiconductor's face, in up to eight orientations. For each, the learned potential PET-MAD searches where the two crystals end and how their outer atoms lie. Cells are ranked by its interface energy plus its energy for straining 1 nm of the contact. The lowest four, of those within 0.4 J/m² of the lowest, are relaxed in r²SCAN with PAW at 480 eV. Each alternates semiconductor and contact, with no vacuum and two interfaces, which are searched separately. Unless the face is polar, its barrier is the mean of the two. The electrostatic potential in the semiconductor's middle places the bulk's HSE06 band edges against r²SCAN's Fermi level, and the result is the mean over the cells. A cell's k-mesh is shifted to leave out the zone's centre and its other high-symmetry points, so that r²SCAN's narrow gap holds the Fermi level back less. VASP supplied the edges' small steps from the k-mesh to the true extrema, and the valence edge's rise by spin–orbit coupling.", "check_against_measurements": {"summary": "This method failed its comparison with measurements on such contacts. Against published barriers of 12 compound contacts on Si and Ge, half of them sputtered nitrides and most with one reading, it was 0.30 eV off (root mean square). The difference between two contacts was 0.36 eV off, which is worse than the 0.26 eV of predicting none, and had the right sign in only 7 of 18 pairs that differ by 0.2 eV or more. Three of the nitrides, including the worst miss, had an amorphous layer at the interface, which the calculation lacks, but it fails without them too. SiGe and interface energies are unchecked. So these values are this method's, and aren't known to be a real contact's.", "properties": {}}, "known_limit": "In the comparison with measurements, six of the seven contacts on Ge whose electron barriers were calculated under 0.35 eV measure 0.49 to 0.60 eV. So a low calculated electron barrier on Ge, or a high one for holes, is probably not a real contact's.", "no_result": "2 of its 2 cells gave no result, as their electrons didn't reach self-consistency, their distances or energies were impossible, or their runs were lost.", "run_times": ["structure search with the learned potential PET-MAD, 2 runs (191 to 198 atoms): 831 to 1,092 s each on 16 vCPUs (AMD EPYC, Intel Xeon)."]}